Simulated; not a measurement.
{"series": "Crystals in P4/mbm with 2 In, 4 La and 4 X in the primitive cell: Hall coefficients", "what_changes": "the element X, and at times its site or the structure's type", "about": "These values are gathered from the members' own records, and the series may have further members that aren't given here. A pair of members is compared in the methods that have both. The methods disagree on it if two put it in opposite orders, each by more than any stated margin, and it's otherwise too close to tell if one is within that margin. Signs are counted likewise. A percentage is null where the mean size is within the margin. Agreement between methods doesn't show that they're right.", "quantities": [{"quantity": "the mean weak-field Hall coefficient at 295 K, for equal mean free paths, in 1e-10 m³/C", "methods_and_checks": ["Plane-wave PAW DFT, on perfect crystals at zero pressure, some of which may really be disordered, or stable only at another pressure or temperature. The main method is r²SCAN. Every method takes the main one's 0 K lattice. The transport is semiclassical, and the scattering isn't calculated: all states are assumed to have equal paths. The mean is a third of the Hall tensor's trace, and is negative for electrons. Our Hall coefficients missed their lab check, which was fixed beforehand for equal paths. In 15 nonmagnetic compounds at room temperature, two of them silicides and none an aluminide, the main method's differed from the measured ones by a median 59%, with one sign wrong, and 5 of 14 elements' signs were wrong too. For equal times the compounds' differed by 57%, with no sign wrong. With the phonons' own scattering they differed by 39%, with no sign wrong, in the 14 that gave a value. Most of the measurements are of films or were read off figures, and three doubtful ones were left out. Other studies of three of our worst misses, which we looked for only afterwards, differ from those used by up to tenfold and lie nearer to ours, so these figures may overstate our errors up to twofold."], "members": [{"member": "La2Ni2In (P4/mbm)", "note": "In HSE06 the program warned of a possible lower state, with a gap or unpaired spins, though true metals can get that warning too. None was searched for. The mean Hall coefficient's sign depends on the scattering: r²SCAN's for equal paths is the opposite of that for equal times, and so may be wrong.", "r²SCAN": 1.94, "PBEsol": 1.71, "LAK": 2.18, "HSE06": 2.36, "r²SCAN with spin–orbit coupling": 1.99}, {"member": "La2Cu2In (P4/mbm)", "note": "In HSE06 the program warned of a possible lower state, with a gap or unpaired spins, though true metals can get that warning too. None was searched for. The mean Hall coefficient's sign depends on the scattering: r²SCAN's for equal paths is the opposite of that for equal times, and so may be wrong. In r²SCAN its bands' parts of the mean Hall coefficient for equal paths nearly cancel, so unequal scattering could change even its sign. In LAK the Hall tensor's terms change sharply with energy, which our row of energies may not resolve, so at 295 K it may be 10% off or more.", "r²SCAN": 1.13, "PBEsol": 1.58, "LAK": 0.937, "HSE06": 1.86, "r²SCAN with spin–orbit coupling": 1.25}, {"member": "La2InGe2 (P4/mbm)", "note": "In HSE06 the program warned of a possible lower state, with a gap or unpaired spins, though true metals can get that warning too. None was searched for. The mean Hall coefficient's sign depends on the scattering: r²SCAN's for equal paths is the opposite of that for equal times, and so may be wrong. In r²SCAN its ρλ differs 2.3-fold between directions, so a polycrystal's Hall coefficient can lie far from this mean.", "r²SCAN": 1.14, "PBEsol": 1.39, "LAK": 1.25, "HSE06": 1.2, "r²SCAN with spin–orbit coupling": 1.21}, {"member": "La2Rh2In (P4/mbm)", "note": "In HSE06 the program warned of a possible lower state, with a gap or unpaired spins, though true metals can get that warning too. None was searched for.", "r²SCAN": -3.98, "PBEsol": -4.0, "LAK": -2.34, "HSE06": -2.85, "r²SCAN with spin–orbit coupling": -4.42}, {"member": "La2Pd2In (P4/mbm)", "note": "In HSE06 the program warned of a possible lower state, with a gap or unpaired spins, though true metals can get that warning too. None was searched for. The mean Hall coefficient's sign depends on the scattering: r²SCAN's for equal paths is the opposite of that for equal times, and so may be wrong. In r²SCAN its bands' parts of the mean Hall coefficient for equal paths nearly cancel, so unequal scattering could change even its sign.", "r²SCAN": 1.57, "PBEsol": 1.47, "LAK": 1.14, "HSE06": 2.13, "r²SCAN with spin–orbit coupling": 1.67}], "agreement": {"margin": 0.05, "all methods": {"on_each_member's_sign": {"agree": 5, "disagree": 0}, "on_each_pair's_order": {"agree": 7, "disagree": 3}}, "PBEsol against r²SCAN": {"on_each_member's_sign": {"agree": 5, "disagree": 0}, "on_each_pair's_order": {"agree": 8, "disagree": 1, "too_close_to_tell": 1}, "mean_difference": 0.07, "mean_absolute_difference_as_percent_of_the_mean_size": 10.8, "mean_absolute_difference_in_changes_between_members_as_percent_of_their_mean_size": 13.9}, "LAK against r²SCAN": {"on_each_member's_sign": {"agree": 5, "disagree": 0}, "on_each_pair's_order": {"agree": 8, "disagree": 1, "too_close_to_tell": 1}, "mean_difference": 0.273, "mean_absolute_difference_as_percent_of_the_mean_size": 26.8, "mean_absolute_difference_in_changes_between_members_as_percent_of_their_mean_size": 37.2}, "HSE06 against r²SCAN": {"on_each_member's_sign": {"agree": 5, "disagree": 0}, "on_each_pair's_order": {"agree": 9, "disagree": 0, "too_close_to_tell": 1}, "mean_difference": 0.58, "mean_absolute_difference_as_percent_of_the_mean_size": 29.7, "mean_absolute_difference_in_changes_between_members_as_percent_of_their_mean_size": 20.0}, "r²SCAN with spin–orbit coupling against r²SCAN": {"on_each_member's_sign": {"agree": 5, "disagree": 0}, "on_each_pair's_order": {"agree": 9, "disagree": 0, "too_close_to_tell": 1}, "mean_difference": -0.02, "mean_absolute_difference_as_percent_of_the_mean_size": 8.0, "mean_absolute_difference_in_changes_between_members_as_percent_of_their_mean_size": 9.5}}}, {"quantity": "the mean weak-field Hall coefficient at 295 K, for equal relaxation times, in 1e-10 m³/C", "methods_and_checks": ["Plane-wave PAW DFT, on perfect crystals at zero pressure, some of which may really be disordered, or stable only at another pressure or temperature. The main method is r²SCAN. Every method takes the main one's 0 K lattice. The transport is semiclassical, and the scattering isn't calculated: all states are assumed to have equal times. The mean is a third of the Hall tensor's trace, and is negative for electrons. Our Hall coefficients missed their lab check, which was fixed beforehand for equal paths. In 15 nonmagnetic compounds at room temperature, two of them silicides and none an aluminide, the main method's differed from the measured ones by a median 59%, with one sign wrong, and 5 of 14 elements' signs were wrong too. For equal times the compounds' differed by 57%, with no sign wrong. With the phonons' own scattering they differed by 39%, with no sign wrong, in the 14 that gave a value. Most of the measurements are of films or were read off figures, and three doubtful ones were left out. Other studies of three of our worst misses, which we looked for only afterwards, differ from those used by up to tenfold and lie nearer to ours, so these figures may overstate our errors up to twofold."], "members": [{"member": "La2Ni2In (P4/mbm)", "note": "In HSE06 the program warned of a possible lower state, with a gap or unpaired spins, though true metals can get that warning too. None was searched for. The mean Hall coefficient's sign depends on the scattering: r²SCAN's for equal paths is the opposite of that for equal times, and so may be wrong.", "r²SCAN": -0.124, "PBEsol": -0.735, "LAK": 0.272, "HSE06": 0.674, "r²SCAN with spin–orbit coupling": -0.369}, {"member": "La2Cu2In (P4/mbm)", "note": "In HSE06 the program warned of a possible lower state, with a gap or unpaired spins, though true metals can get that warning too. None was searched for. The mean Hall coefficient's sign depends on the scattering: r²SCAN's for equal paths is the opposite of that for equal times, and so may be wrong. In r²SCAN its bands' parts of the mean Hall coefficient for equal paths nearly cancel, so unequal scattering could change even its sign. In LAK the Hall tensor's terms change sharply with energy, which our row of energies may not resolve, so at 295 K it may be 10% off or more.", "r²SCAN": -1.21, "PBEsol": -1.01, "LAK": -1.25, "HSE06": -0.901, "r²SCAN with spin–orbit coupling": -0.707}, {"member": "La2InGe2 (P4/mbm)", "note": "In HSE06 the program warned of a possible lower state, with a gap or unpaired spins, though true metals can get that warning too. None was searched for. The mean Hall coefficient's sign depends on the scattering: r²SCAN's for equal paths is the opposite of that for equal times, and so may be wrong. In r²SCAN its ρλ differs 2.3-fold between directions, so a polycrystal's Hall coefficient can lie far from this mean.", "r²SCAN": -0.229, "PBEsol": 0.043, "LAK": -0.166, "HSE06": 0.094, "r²SCAN with spin–orbit coupling": -0.661}, {"member": "La2Rh2In (P4/mbm)", "note": "In HSE06 the program warned of a possible lower state, with a gap or unpaired spins, though true metals can get that warning too. None was searched for.", "r²SCAN": -10.7, "PBEsol": -10.6, "LAK": -7.79, "HSE06": -5.58, "r²SCAN with spin–orbit coupling": -10.5}, {"member": "La2Pd2In (P4/mbm)", "note": "In HSE06 the program warned of a possible lower state, with a gap or unpaired spins, though true metals can get that warning too. None was searched for. The mean Hall coefficient's sign depends on the scattering: r²SCAN's for equal paths is the opposite of that for equal times, and so may be wrong. In r²SCAN its bands' parts of the mean Hall coefficient for equal paths nearly cancel, so unequal scattering could change even its sign.", "r²SCAN": -1.3, "PBEsol": -1.19, "LAK": -0.965, "HSE06": 0.087, "r²SCAN with spin–orbit coupling": -1.29}], "agreement": {"margin": 0.05, "all methods": {"on_each_member's_sign": {"agree": 2, "disagree": 3}, "on_each_pair's_order": {"agree": 6, "disagree": 2, "too_close_to_tell": 2}}, "PBEsol against r²SCAN": {"on_each_member's_sign": {"agree": 4, "disagree": 0, "too_close_to_tell": 1}, "on_each_pair's_order": {"agree": 9, "disagree": 1}, "mean_difference": 0.0142, "mean_absolute_difference_as_percent_of_the_mean_size": 9.5, "mean_absolute_difference_in_changes_between_members_as_percent_of_their_mean_size": 8.4}, "LAK against r²SCAN": {"on_each_member's_sign": {"agree": 4, "disagree": 1}, "on_each_pair's_order": {"agree": 9, "disagree": 1}, "mean_difference": 0.733, "mean_absolute_difference_as_percent_of_the_mean_size": 27.6, "mean_absolute_difference_in_changes_between_members_as_percent_of_their_mean_size": 28.0}, "HSE06 against r²SCAN": {"on_each_member's_sign": {"agree": 2, "disagree": 3}, "on_each_pair's_order": {"agree": 8, "disagree": 1, "too_close_to_tell": 1}, "mean_difference": 1.59, "mean_absolute_difference_as_percent_of_the_mean_size": 58.5, "mean_absolute_difference_in_changes_between_members_as_percent_of_their_mean_size": 48.1}, "r²SCAN with spin–orbit coupling against r²SCAN": {"on_each_member's_sign": {"agree": 5, "disagree": 0}, "on_each_pair's_order": {"agree": 9, "disagree": 0, "too_close_to_tell": 1}, "mean_difference": 0.0072, "mean_absolute_difference_as_percent_of_the_mean_size": 10.2, "mean_absolute_difference_in_changes_between_members_as_percent_of_their_mean_size": 10.4}}}, {"quantity": "the transverse magnetoresistance at 295 K, in 10 T and for a path of 10 nm, in %", "methods_and_checks": ["Plane-wave PAW DFT, on perfect crystals at zero pressure, some of which may really be disordered, or stable only at another pressure or temperature. The main method is r²SCAN. Every method takes the main one's 0 K lattice. The transport is semiclassical, and the scattering isn't calculated: all states are assumed to have equal paths. It's a mean over three axes at right angles, and has no lab check."], "members": [{"member": "La2Ni2In (P4/mbm)", "note": "In HSE06 the program warned of a possible lower state, with a gap or unpaired spins, though true metals can get that warning too. None was searched for.", "r²SCAN": 3.2, "PBEsol": 3.5, "LAK": 3.2, "HSE06": 3.4, "r²SCAN with spin–orbit coupling": 4.2}, {"member": "La2Cu2In (P4/mbm)", "note": "In HSE06 the program warned of a possible lower state, with a gap or unpaired spins, though true metals can get that warning too. None was searched for.", "r²SCAN": 3.1, "PBEsol": 3.1, "LAK": 3.1, "HSE06": 3.1, "r²SCAN with spin–orbit coupling": 3.2}, {"member": "La2InGe2 (P4/mbm)", "note": "In HSE06 the program warned of a possible lower state, with a gap or unpaired spins, though true metals can get that warning too. None was searched for.", "r²SCAN": 1.3, "PBEsol": 1.3, "LAK": 1.3, "HSE06": 1.2, "r²SCAN with spin–orbit coupling": 3.5}, {"member": "La2Rh2In (P4/mbm)", "note": "In HSE06 the program warned of a possible lower state, with a gap or unpaired spins, though true metals can get that warning too. None was searched for.", "r²SCAN": 3.0, "PBEsol": 2.9, "LAK": 2.9, "HSE06": 2.9, "r²SCAN with spin–orbit coupling": 3.2}, {"member": "La2Pd2In (P4/mbm)", "note": "In HSE06 the program warned of a possible lower state, with a gap or unpaired spins, though true metals can get that warning too. None was searched for.", "r²SCAN": 3.8, "PBEsol": 3.9, "LAK": 3.9, "HSE06": 4.1, "r²SCAN with spin–orbit coupling": 4.1}], "agreement": {"margin": 0.01, "all methods": {"on_each_member's_sign": {"agree": 5, "disagree": 0}, "on_each_pair's_order": {"agree": 6, "disagree": 3, "too_close_to_tell": 1}}, "PBEsol against r²SCAN": {"on_each_member's_sign": {"agree": 5, "disagree": 0}, "on_each_pair's_order": {"agree": 10, "disagree": 0}, "mean_difference": 0.06, "mean_absolute_difference_as_percent_of_the_mean_size": 3.5, "mean_absolute_difference_in_changes_between_members_as_percent_of_their_mean_size": 17.3}, "LAK against r²SCAN": {"on_each_member's_sign": {"agree": 5, "disagree": 0}, "on_each_pair's_order": {"agree": 10, "disagree": 0}, "mean_difference": 0.0, "mean_absolute_difference_as_percent_of_the_mean_size": 1.4, "mean_absolute_difference_in_changes_between_members_as_percent_of_their_mean_size": 7.7}, "HSE06 against r²SCAN": {"on_each_member's_sign": {"agree": 5, "disagree": 0}, "on_each_pair's_order": {"agree": 10, "disagree": 0}, "mean_difference": 0.06, "mean_absolute_difference_as_percent_of_the_mean_size": 4.9, "mean_absolute_difference_in_changes_between_members_as_percent_of_their_mean_size": 21.2}, "r²SCAN with spin–orbit coupling against r²SCAN": {"on_each_member's_sign": {"agree": 5, "disagree": 0}, "on_each_pair's_order": {"agree": 6, "disagree": 3, "too_close_to_tell": 1}, "mean_difference": 0.76, "mean_absolute_difference_as_percent_of_the_mean_size": 26.4, "mean_absolute_difference_in_changes_between_members_as_percent_of_their_mean_size": 96.2}}}]}